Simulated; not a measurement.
{"formula": "Hf3TiO8", "space_group": "I-42m", "property": "Seebeck coefficient against doping and temperature", "of": {"carriers": "holes"}, "method": {"name": "Boltzmann equation at a constant relaxation time, on HSE06's bands with spin–orbit coupling, as our own script fitted them to its levels and r²SCAN's", "program": "The DFT code and BoltzTraP2 26.3.1"}, "notes": ["BoltzTraP2 interpolated the bands from 130 k-points that symmetry leaves distinct, and misses further points near the edges by about 1 meV.", "Each mass is that of one parabolic band with as many holes and the same conductivity or Seebeck coefficient.", "The values without an axis are for grains of all orientations side by side.", "While one sign of carrier conducts, the coefficient depends on how the relaxation time changes with energy, and not on its length. The second set of values has scattering in proportion to the density of states, which in doped crystals missed measurements by more, nearly always falling short, and sometimes had the wrong sign.", "Doping only moves the Fermi level in the static crystal's bands, which is crude at 10²¹ per cm³. Phonon drag and polarons are left out, and whether the crystal can be so doped or so heated isn't calculated.", "The remaining notes are on the crystal's structure and ground state.", "In a wide-gap oxide of Ti, V, Nb, Ta, Mo or W, the gap in r²SCAN is typically 0 to 15% below the measured edge of absorption, by our tests."], "caution": "Some of these results are doubtful; see the notes after them.", "structure": {"cell": {"a": 5.012, "c": 10.408}, "sites": [["Hf", "2a", 0, 0, 0], ["Hf", "4d", 0, 0.5, 0.25], ["Ti", "2b", 0, 0, 0.5], ["O", "8i", 0.208, 0.208, 0.1572], ["O", "8i", 0.2238, 0.2238, 0.4084]], "relaxed_in": "r²SCAN", "starting_structure": "an ordered model of a disordered alloy, made by putting other elements into a structure from the Materials Project or the Crystallography Open Database and relaxing it with the learned potential PET-OMat"}, "values": {"net_doping_per_cm3": [1e+18, 1e+19, 1e+20, 1e+21], "seebeck_coefficient_microvolt_per_K": {"300 K": [649, 452, 264, 135], "600 K": [789, 591, 395, 215], "900 K": [844, 646, 448, 255]}, "seebeck_coefficient_with_scattering_by_density_of_states_microvolt_per_K": {"300 K": [556, 359, 171, 35], "600 K": [678, 480, 285, 116], "900 K": [754, 556, 359, 176]}, "seebeck_coefficient_by_axis_microvolt_per_K": {"a": {"300 K": [639, 442, 252, 119], "600 K": [770, 571, 376, 197], "900 K": [826, 627, 430, 237]}, "c": {"300 K": [675, 478, 292, 164], "600 K": [823, 625, 429, 243], "900 K": [870, 671, 473, 277]}}, "conductivity_over_relaxation_time_1e18_per_ohm_m_s": {"300 K": [0.014, 0.14, 1.3, 11], "600 K": [0.011, 0.11, 1.0, 9.7], "900 K": [0.0086, 0.086, 0.86, 8.2]}, "conductivity_over_relaxation_time_by_axis_1e18_per_ohm_m_s": {"a": {"300 K": [0.015, 0.15, 1.4, 11], "600 K": [0.01, 0.1, 0.98, 8.7], "900 K": [0.0074, 0.074, 0.73, 6.8]}, "c": {"300 K": [0.012, 0.12, 1.2, 12], "600 K": [0.012, 0.12, 1.2, 12], "900 K": [0.011, 0.11, 1.1, 11]}}, "fermi_level_below_the_valence_band_top_eV": {"300 K": [-0.12, -0.06, 0.0, 0.09], "600 K": [-0.33, -0.21, -0.09, 0.05], "900 K": [-0.56, -0.38, -0.2, -0.01]}, "conductivity_mass_in_electron_masses": {"300 K": [2.0, 2.0, 2.1, 2.5], "600 K": [2.7, 2.7, 2.7, 2.9], "900 K": [3.3, 3.3, 3.3, 3.5]}, "seebeck_mass_in_electron_masses": {"300 K": [3.3, 3.4, 3.5, 5.3], "600 K": [4.9, 5.0, 5.0, 5.5], "900 K": [5.0, 5.0, 5.1, 5.1]}, "highest_power_factor_over_relaxation_time_1e10_W_per_m_K2_s": {"300 K": 20, "600 K": 45, "900 K": 53}, "doping_at_that_power_factor_per_cm3": {"300 K": 1e+21, "600 K": 1e+21, "900 K": 1e+21}, "seebeck_coefficient_at_that_power_factor_microvolt_per_K": {"300 K": 135, "600 K": 215, "900 K": 255}, "gap_of_these_bands_eV": 5.15}, "ground_state": {"method": "r²SCAN", "program": "dft", "energy_above_hull_meV_per_atom": 35, "magnetic_order": "none"}, "notes_on_the_results": {"notes": ["The bands are r²SCAN's, corrected by a fit to HSE06's own levels at 38 k-points. Near the edges the fit misses a point that is left out of it by about 3 meV, on average.", "The bands have a gap of 5.15 eV, against a gap of 3.87 eV in r²SCAN with spin–orbit coupling.", "Within 0.3 eV of their top, the valence bands have maxima at the zone-boundary point k = (0, 0, 1) (one valley, shared by 2 bands) and at a point near k = (0.57, 0, 0) (4 valleys, with one spin, 0.09 eV lower). Here k is in the reciprocal axes of the conventional cell. Valleys with a barrier of under 15 meV between them count as one. Where the coupling parts the spins, a valley that is named for a point may lie beside it.", "The highest power factor is sought among the dopings of 10¹⁷ to 10²¹ per cm³ that give the coefficient the carriers' own sign, and leave the Fermi level within 0.5 eV of the gap. At 300, 600 and 900 K it is still rising at one of those limits."], "on_the_method": {"known_error": "In our only tests with gaps over 1 eV in r²SCAN, on three oxides and TiCoSb, whose gaps reach 2.2 eV, it fell short of all 14 measured coefficients, typically by a third."}}, "run_times": {"this_property": ["r²SCAN+SOC single point with band energies, 3 runs (12 atoms, 75 k-points): from 13 s (bands at 38 k-points) to 21 s (bands at 65 k-points) on 16 vCPUs (AMD EPYC), summing to 54 s.", "r²SCAN+SOC single point with band energies, 2 runs (12 atoms, 75 k-points): 14 s (bands at 8 k-points) and 21 s (bands at 3 k-points) on 4 vCPUs (AMD EPYC).", "Gaussian-process model of a hybrid's correction to the bands, 3 runs: 2 s each on 4 vCPUs (AMD EPYC), summing to 6 s.", "HSE06+SOC single point with band energies, 2 runs (12 atoms, 32 k-points, light settings): 2.0 min (bands at 12 k-points) and 2.8 min (bands at 18 k-points) on 16 vCPUs (AMD EPYC).", "BoltzTraP2, band interpolation and Boltzmann transport (12 atoms, 20 bands, 130 irreducible k-points): 11 s on 4 vCPUs (AMD EPYC).", "BoltzTraP2, band interpolation and search for valleys (12 atoms, 20 bands, 130 irreducible k-points): 3 s on 4 vCPUs (AMD EPYC).", "Together these used 95 vCPU-minutes."]}}